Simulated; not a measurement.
{"formula": "Co4Ni4Ir", "space_group": "I4/mmm", "property": "magnetic ground state among collinear orders", "method": {"name": "r²SCAN", "program": "dft", "known_error": "On metals of V to Ni other than oxides and halides in our tests, it told rightly whether a magnet has a net moment or is an antiferromagnet in 82 of 96, made strong magnets' net moments 14% too large on average, and gave moments to 13 of 22 that have no magnetic order. Its competing phases and elements may have used any of our builds. Put on one zero, their energies agreed within 0.13 meV per atom in nine of ten, but about one magnetic run in fifty ended in another state."}, "notes": ["The moments are spins alone, and a site's is that within a sphere whose radius is about 0.4 of its atom's shortest bond.", "The values with spin–orbit coupling rest on a further run, with no atom moved and the spins started along c. All the others leave it out.", "Moments that are too large can reverse the polarisation's sign, as they do in iron.", "r²SCAN puts the magnetic metals Cr, Fe and Co too low in energy beside many of their compounds, so one that has been made can seem unstable, most of all where that element is among its competing phases.", "In our tests r²SCAN made most magnetic metals' net moments too large, a few by over half. A weak moment can be several times too large, and even a large one may not be real.", "The magnetic orders were compared without spin–orbit coupling, which is strong on Ir, and can change which is lowest."], "caution": "Some of these results are doubtful; see the notes after them.", "structure": {"cell": {"a": 7.461, "c": 3.59}, "sites": [["Co", "8i", 0.3397, 0, 0], ["Ni", "8h", 0.3298, 0.3298, 0], ["Ir", "2a", 0, 0, 0]], "relaxed_in": "r²SCAN", "starting_structure": "a calculated one from the Alexandria database"}, "values": {"magnetic_order": "ferromagnetic", "kind_of_order_is_decided_in_this_method": true, "net_moment_μB_per_formula_unit": 11.22, "magnetisation_T": 1.31, "site_moments_μB": {"Co": 2.02, "Ni": 0.77, "Ir": 0.77}, "spin_polarisation_at_fermi_level_percent": -67, "with_spin_orbit": {"sizes_of_spin_moments_μB": {"Co": 2.03, "Ni": 0.78, "Ir": 0.77}, "net_spin_moment_μB_per_formula_unit": 11.31}, "without_it_on_the_same_k_points": {"sizes_of_spin_moments_μB": {"Co": 2.04, "Ni": 0.8, "Ir": 0.81}, "net_spin_moment_μB_per_formula_unit": 11.43}, "list_of_orders": [{"order": "parallel spins", "energy_meV_per_magnetic_atom": 0}, {"order": "spins opposed in none of the Co–Co pairs at 2.39 Å and half at 3.59 Å (no moment on Ni and no moment on Ir)", "energy_meV_per_magnetic_atom": 77}, {"order": "spins opposed in none of the Co–Co pairs at 2.39 Å, none of the Co–Ni pairs at 2.46 Å, half of the Ni–Ni pairs at 2.46 Å and half of the Co–Co pairs at 3.59 Å (0.4 μB on Ni and 0.2 μB on Ir)", "energy_meV_per_magnetic_atom": 143}, {"order": "spins opposed in all of the Co–Co pairs at 2.39 Å, none of the Co–Ni pairs at 2.46 Å, all of the Ni–Ni pairs at 2.46 Å and 1/4 of the Co–Co pairs at 3.59 Å (0.2 μB on only half of the Ni and no moment on Ir)", "energy_meV_per_magnetic_atom": 172}]}, "ground_state": {"method": "r²SCAN", "program": "dft", "energy_above_hull_meV_per_atom": 26}, "notes_on_the_results": {"notes": ["By their coarse meshes of k-points, the list's energies can be several meV off.", "The polarisation is averaged over about 0.1 eV, and is negative since it favours the minority spin.", "This is the lowest state found from 12 collinear starts. The list's distances and energies, per Co or Ni atom, are from rougher runs with fewer k-points, on the structure relaxed from parallel spins. With the two compared states relaxed and with the full k-points, the best other state lies 75 meV per Co or Ni atom higher. The list leaves out further states, from +192 up."]}}